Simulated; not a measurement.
{"material": "amorphous Sc₃₈Ta₃₄Zr₂₈ oxide", "family": "amorphous high-κ oxides", "design": {"base": "Ta", "second": "Zr", "second_percent": 28, "third": "Sc", "third_percent": 38, "fourth": null, "fourth_percent": 0, "nitrogen": 0}, "nominal_atomic_percent": {"O": 66.44, "Sc": 12.75, "Ta": 11.41, "Zr": 9.4}, "method": "One cell of this glass, which learned potentials quenched from the melt and DFT then relaxed. One cell's values scatter about the glass's. Springs kept the hot anions from pairing. So fast a quench leaves more disorder than a real glass has, and the composition may really crystallise or unmix. VASP then calculated the cells in r²SCAN+rVV10 at one k-point, without spin. A cell counts as relaxed if no force is over 0.15 eV/Å. A learned potential proposes how the ions follow a strain or a field, and directions in which it slides are pinned. That can leave one cell's modulus a fifth too high. The moduli are Voigt's averages, an upper bound. Neighbours are counted within 1.32 times the cation's usual distance to its three nearest anions, and their means are over the cations. The mean bond length averages each kind of bond's median. The formation energy is from the elements' crystals and molecules, whose runs had their own cutoff and k-meshes, with no correction. The electrons' responses are plain r²SCAN's. The spectrum is of independent electrons on a finer mesh, with the empty bands raised by HSE06's shift. Tauc's line is fitted where α is 30,000 to 200,000 per cm, and no gap is given where it ends well below the cells' lowest transitions. The index is at 633 nm, from ε∞ in a finite field, with that spectrum's dispersion.", "check_against_measurements": {"summary": "Against measurements on dense films and bulk glasses of oxides and oxynitrides, this method's mean error, and its root-mean-square error in a change, were: density 1% low and 5% (45 cases); Young's modulus 18% low and 21% (29 cases); index 1% high and 3% (34 cases); dielectric constant κ 3% low and 37% (76 cases); Tauc gap 13% low and 23% (31 cases, and 1 with no value). Over amorphous materials of all sorts, they were 1% high and 2% for 50 bond lengths, and 1% high and 13% for 53 coordination numbers. No formation energy or thermal conductivity was compared.", "properties": {"density": {"bar": "met", "least_change_taken_as_resolved": "12%"}, "Young's modulus": {"bar": "missed, with an error in a change of 21% (23% among films), against a bar of 11% and 64% for predicting no change", "least_change_taken_as_resolved": "26%"}, "refractive index": {"bar": "missed, with an error in a change of 4.1% among films, against a bar of 3.5% and 19% for predicting no change", "least_change_taken_as_resolved": "7%"}, "dielectric constant κ": {"bar": "missed, with an error in a change of 37% (45% among films), against a bar of 15% and 90% for predicting no change", "least_change_taken_as_resolved": "57%"}, "Tauc gap": {"bar": "missed, with an error in a change of 23%, against a bar of 9% and 39% for predicting no change", "least_change_taken_as_resolved": "26%"}, "mean bond length": {"bar": "missed, with an error in a change of 2.7% among films, against a bar of 2% and 22% for predicting no change", "least_change_taken_as_resolved": "4%"}, "mean coordination number": {"bar": "missed, with an error in a change of 13% (15% among films), against a bar of 10% and 69% for predicting no change", "least_change_taken_as_resolved": "17%"}}}, "atoms_in_the_cell": {"O": 67, "Sc": 13, "Ta": 11, "Zr": 10}, "density_g_per_cm3": 6.02, "youngs_modulus_gpa": 118.101, "mean_coordination": 6.118, "mean_bond_length_angstrom": 2.091, "formation_energy_ev_per_atom": -3.48, "static_dielectric_constant": 22.833, "refractive_index": 2.145, "tauc_gap_ev": 4.934, "bulk_modulus_gpa": 118.411, "shear_modulus_gpa": 44.273, "electronic_dielectric_constant": 4.431, "hse06_gap_between_levels_at_gamma_ev": 4.993, "failures": [], "structure_from_the_learned_potential": {"cubic_cell_side_angstrom": 10.819, "positions_angstrom": {"O": [[1.039, 9.545, 10.496], [9.742, 4.561, 8.026], [6.74, 3.599, 7.128], [2.973, 4.312, 6.566], [6.491, 10.571, 0.256], [6.738, 4.035, 0.515], [4.609, 4.745, 2.871], [3.443, 2.336, 10.453], [1.02, 6.375, 7.997], [1.136, 1.597, 1.031], [5.236, 7.883, 8.004], [4.009, 9.603, 0.502], [0.944, 6.235, 0.214], [8.231, 2.844, 9.605], [3.164, 7.574, 2.072], [7.041, 8.08, 9.96], [2.974, 1.464, 7.398], [7.194, 5.454, 8.938], [7.806, 10.172, 8.205], [5.998, 1.674, 9.532], [6.955, 5.709, 2.39], [5.918, 8.497, 2.035], [0.706, 0.01, 5.299], [8.836, 2.437, 5.042], [10.654, 10.617, 2.543], [4.568, 10.316, 9.069], [1.856, 4.446, 9.293], [0.621, 7.91, 5.356], [10.74, 3.416, 10.218], [5.23, 6.577, 0.226], [8.232, 7.349, 7.279], [5.724, 3.248, 4.461], [5.794, 5.882, 6.116], [4.531, 4.795, 8.891], [8.713, 5.25, 4.879], [10.002, 7.378, 9.436], [0.24, 1.994, 7.125], [8.959, 10.49, 5.044], [2.826, 1.89, 4.436], [8.897, 1.359, 0.945], [2.336, 5.643, 4.136], [3.048, 7.312, 9.315], [10.778, 2.268, 3.44], [5.478, 2.147, 1.895], [3.973, 9.416, 5.951], [8.922, 9.742, 10.567], [2.177, 9.671, 3.51], [3.395, 0.591, 2.127], [8.36, 7.436, 1.245], [6.579, 8.797, 5.814], [8.194, 10.093, 2.48], [8.524, 1.624, 7.411], [10.286, 9.33, 7.803], [0.48, 4.175, 5.541], [5.008, 10.117, 3.653], [10.384, 4.923, 2.787], [10.067, 0.969, 9.38], [2.181, 4.268, 1.494], [2.188, 9.655, 7.648], [6.895, 0.975, 4.059], [3.221, 6.72, 6.511], [10.734, 7.461, 2.753], [4.684, 7.083, 4.27], [5.47, 0.819, 6.439], [8.536, 8.075, 4.076], [8.178, 3.252, 2.699], [9.212, 5.263, 0.021]], "Sc": [[1.964, 9.295, 5.619], [8.902, 3.341, 0.681], [7.105, 9.725, 4.204], [10.324, 9.066, 3.916], [1.291, 6.103, 5.817], [1.95, 2.594, 6.125], [10.599, 0.09, 0.398], [7.67, 5.44, 6.909], [6.211, 3.621, 9.123], [8.886, 1.159, 3.14], [4.785, 1.322, 3.673], [4.693, 0.823, 0.062], [1.4, 6.142, 2.251]], "Ta": [[1.88, 3.139, 0.131], [3.75, 9.465, 2.402], [9.856, 2.706, 8.459], [9.947, 3.826, 4.326], [4.025, 10.798, 7.374], [6.304, 3.714, 2.501], [3.056, 5.614, 8.271], [5.147, 7.764, 6.146], [8.598, 8.501, 8.614], [7.553, 9.164, 1.031], [10.793, 5.56, 9.643]], "Zr": [[4.812, 8.267, 9.896], [4.981, 6.644, 2.249], [1.49, 0.912, 3.088], [9.965, 0.186, 6.675], [6.998, 2.06, 5.912], [4.153, 5.111, 4.942], [7.307, 6.051, 10.796], [1.15, 8.496, 8.934], [7.83, 0.746, 9.745], [8.919, 6.491, 3.046]]}}, "structure_relaxed_by_dft": {"cubic_cell_side_angstrom": 10.794, "positions_angstrom": {"O": [[1.041, 9.518, 10.477], [9.724, 4.568, 8.016], [6.717, 3.593, 7.126], [2.978, 4.322, 6.543], [6.472, 10.543, 0.23], [6.719, 4.02, 0.524], [4.598, 4.713, 2.832], [3.457, 2.35, 10.427], [1.027, 6.363, 7.973], [1.143, 1.585, 1.036], [5.219, 7.822, 7.996], [3.958, 9.611, 0.477], [0.951, 6.229, 0.22], [8.215, 2.848, 9.591], [3.137, 7.555, 2.049], [7.036, 8.055, 9.935], [2.945, 1.498, 7.433], [7.187, 5.437, 8.921], [7.774, 10.144, 8.17], [5.981, 1.674, 9.499], [6.933, 5.694, 2.393], [5.86, 8.479, 1.951], [0.719, 0.008, 5.284], [8.826, 2.427, 5.058], [10.621, 10.584, 2.54], [4.586, 10.297, 9.034], [1.851, 4.449, 9.279], [0.609, 7.889, 5.34], [10.722, 3.405, 10.198], [5.213, 6.535, 0.207], [8.216, 7.323, 7.256], [5.709, 3.252, 4.461], [5.786, 5.863, 6.089], [4.52, 4.793, 8.869], [8.698, 5.239, 4.875], [9.988, 7.364, 9.413], [0.225, 2.001, 7.099], [8.943, 10.472, 5.03], [2.83, 1.875, 4.45], [8.876, 1.355, 0.949], [2.345, 5.64, 4.123], [3.037, 7.315, 9.299], [10.756, 2.247, 3.437], [5.487, 2.107, 1.899], [3.968, 9.396, 5.938], [8.906, 9.722, 10.527], [2.179, 9.636, 3.504], [3.403, 0.599, 2.146], [8.342, 7.421, 1.246], [6.569, 8.786, 5.828], [8.15, 10.076, 2.476], [8.485, 1.61, 7.419], [10.268, 9.306, 7.78], [0.492, 4.164, 5.518], [5.018, 10.073, 3.644], [10.352, 4.905, 2.763], [10.053, 0.963, 9.353], [2.177, 4.252, 1.507], [2.183, 9.664, 7.621], [6.889, 0.985, 4.058], [3.206, 6.736, 6.484], [10.705, 7.436, 2.75], [4.692, 7.07, 4.243], [5.393, 0.844, 6.359], [8.498, 8.059, 4.061], [8.176, 3.249, 2.714], [9.191, 5.245, 0.032]], "Sc": [[1.97, 9.258, 5.59], [8.886, 3.333, 0.695], [7.095, 9.711, 4.223], [10.302, 9.032, 3.905], [1.283, 6.085, 5.797], [1.943, 2.598, 6.122], [10.581, 0.088, 0.398], [7.656, 5.419, 6.899], [6.183, 3.619, 9.113], [8.867, 1.145, 3.131], [4.774, 1.302, 3.711], [4.691, 0.834, 0.075], [1.396, 6.131, 2.252]], "Ta": [[1.883, 3.134, 0.131], [3.753, 9.439, 2.377], [9.826, 2.708, 8.446], [9.92, 3.806, 4.307], [3.978, 10.786, 7.365], [6.287, 3.69, 2.494], [3.052, 5.619, 8.241], [5.127, 7.748, 6.133], [8.584, 8.485, 8.585], [7.535, 9.145, 1.015], [10.769, 5.545, 9.63]], "Zr": [[4.807, 8.254, 9.881], [4.949, 6.618, 2.23], [1.492, 0.9, 3.09], [9.955, 0.192, 6.662], [6.978, 2.047, 5.918], [4.17, 5.076, 4.924], [7.29, 6.043, 10.777], [1.154, 8.471, 8.911], [7.814, 0.745, 9.702], [8.882, 6.463, 3.043]]}}, "run_times": ["melt and quench on the learned potential PET-MAD-S 1.6 (with VASP's single points, to correct its pressure), 6 runs (98 to 101 atoms): 6,114 to 7,599 s each on 4 vCPUs (AMD EPYC).", "r²SCAN+rVV10 relaxation in VASP, 6 runs (98 to 101 atoms): 369 to 1,261 s each on 16 vCPUs (AMD EPYC).", "r²SCAN response to a field in VASP, 4 runs (98 to 101 atoms): 1,568 to 2,919 s each on 16 vCPUs (AMD EPYC, Intel Xeon).", "r²SCAN+rVV10 force constants in VASP, 4 runs (98 to 101 atoms): 530 to 969 s each on 16 vCPUs (AMD EPYC).", "r²SCAN+rVV10 elastic constants in VASP, 6 runs (98 to 101 atoms): 953 to 1,431 s each on 16 vCPUs (AMD EPYC).", "HSE06 levels in VASP, 4 runs (98 to 101 atoms): 218 to 714 s each on 16 vCPUs (AMD EPYC).", "r²SCAN optical spectrum in VASP, 4 runs (98 to 101 atoms): 467 to 1,326 s each on 16 vCPUs (AMD EPYC)."]}